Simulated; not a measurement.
{"material": "amorphous SiO₂/largely crystalline HfO₂ with an oxide layer of 75% Ca and 25% Ti", "family": "dipole layers between amorphous silica and largely crystalline hafnia", "design": {"dopant": "Ti", "codopant": "Ca", "share": 75}, "added_cations_1e14_per_cm2": {"Ca": 5.44, "Ti": 1.81}, "method": "Learned potentials made this structure. NEP89 quenched the two films, and PET-MAD relaxed them, and then, with every mass set to 25 u, melted the middle of the stack at 5000 K, held it at 3200 K for 4.5 ps, cooled it to 1400 K in 9 ps and then to 100 K, and relaxed it. r²SCAN at 500 eV (PAW, Γ point, dipole correction) then relaxed it for up to 12 steps, towards 0.12 eV/Å. Atoms tagged 0 stayed where the potentials put them, and those tagged 2 moved as one body. The undoped stacks' and crystalline oxides' values were calculated beforehand in the DFT code, with the same PAW files. A threshold shift is the vacuum step of a blank, which is the same stack with a layer of HfO₂, less this stack's.", "check_against_measurements": "This method missed its check: for six elements, differences between mean shifts were 0.32 V off, where 0.25 was allowed and predicting no change gives 0.44. That supports a large change's direction, and not its size. The other quantities are unchecked. No measured shift was compared for Ca. Measured with Ti alone, in other stacks: about +0.25 V for 1 nm of its oxide (Maeng et al., Applied Physics Letters 96, 082905, 2010).", "limits": "There is no silicon channel, gate metal or fixed charge, and the layer was put at the interface by hand. The potentials have no explicit long-range electrostatics. PET-MAD's energies favour large dipoles more than r²SCAN's do, so it probably exaggerates differences between layers. The slab's free faces can set its gap. The melt's height is fixed by an assumed volume for each oxide, which the added thickness mostly repeats.", "note": "This is one small glass. Its step scatters from glass to glass by 0.6 to 1.2 V, depending on the layer, so only the mean of many is a prediction. A state's shares are as the DFT code divides it among the atoms, and another division would give other shares.", "zero_of_the_shifts": "The blank only adds HfO₂ to HfO₂, which should shift nothing, yet its vacuum step lies 0.26 ± 0.05 V from that of the stack with no layer, for an unknown cause. So the zero of these shifts is unsure by about that much, and those from the blank were mostly more negative than the measured ones.", "threshold_shift_of_all_cells_V": {"mean": -0.563, "standard_error": 0.072, "cells": 128, "mean_from_the_stack_with_no_layer": -0.298}, "r2SCAN": {"vacuum_step_hafnia_less_silica_eV": -0.136, "slab_gap_eV": 3.853, "highest_filled_state_shares": {"Si": 0.0, "O": 0.95, "Hf": 0.05, "Ti": 0.0, "Ca": 0.0}, "lowest_empty_state_shares": {"Si": 0.0, "O": 0.24, "Hf": 0.08, "Ti": 0.66, "Ca": 0.02}, "threshold_shift_V": -0.716, "largest_force_left_eV_per_angstrom": 0.087, "dopants": {"Ca": {"effective_coordination_number": 5.17, "oxygen_bond_angstrom": 2.348, "share_of_its_oxygens_on_Si": 0.25, "share_of_its_oxygens_on_Hf": 0.93}, "Ti": {"effective_coordination_number": 3.84, "oxygen_bond_angstrom": 1.829, "share_of_its_oxygens_on_Si": 0.12, "share_of_its_oxygens_on_Hf": 0.88}}, "Si_O_Si_bridges": 42, "oxygens_on_one_Si": 11, "O_O_bonds": 0}, "structure_from_the_learned_potentials": {"cell_angstrom": [10.5, 10.5, 29.0], "elements": "Si O Si O O O O O O Si O O O O Si Si O Si O Si O O O O Si O Si Si O O Si O O Si Si Si O O O Si O Si O O O Si Si Si Si O O O O O O O O O O O Si Si O O Si O O Si O O O O O O O Hf Hf O O Hf O O O Hf O O Hf O Hf O O Hf O Hf O O Hf Hf O O Hf O O Hf O O O O Hf Hf Hf O O O O O Hf O Hf O O O O O O O O Hf Hf O O O Hf Hf Hf O O O O O O Hf Hf O O Ti O O Ca O Ca Ti O Ca Ca O O O Ca O Ca O", "tags": "000101000011010100011110011110011111011001010010000110010001110111100011112121111121212121212111112212112121222211122122222112111221221212221222111111111111111111", "positions_angstrom": [[9.522, 5.212, 6.569], [1.116, 10.161, 7.78], [8.882, 2.516, 6.562], [3.454, 10.107, 12.195], [2.77, 6.05, 5.737], [6.49, 0.945, 13.364], [8.828, 3.955, 5.786], [6.67, 3.954, 9.135], [2.35, 8.626, 5.855], [1.227, 9.735, 6.19], [10.466, 6.935, 14.324], [8.023, 2.798, 12.439], [7.623, 1.512, 6.295], [4.4, 8.322, 10.176], [9.323, 7.994, 6.509], [3.456, 4.523, 9.271], [2.025, 3.406, 5.474], [4.542, 7.228, 9.02], [2.175, 1.933, 7.525], [2.586, 0.722, 11.466], [8.865, 0.879, 10.855], [0.163, 1.231, 9.426], [0.963, 0.368, 11.792], [5.944, 7.46, 8.201], [6.15, 8.318, 6.821], [2.827, 2.194, 11.889], [9.109, 6.138, 14.002], [9.684, 7.684, 9.645], [2.697, 0.572, 9.816], [8.635, 5.38, 7.937], [1.447, 2.0, 6.068], [8.225, 7.413, 10.379], [6.096, 1.951, 10.945], [7.394, 7.688, 11.79], [9.155, 3.779, 11.909], [10.398, 1.371, 11.181], [1.71, 0.561, 5.347], [4.212, 3.148, 9.589], [7.368, 9.278, 12.176], [3.375, 7.465, 6.305], [9.518, 6.581, 5.727], [6.49, 2.307, 12.484], [7.717, 8.217, 6.401], [4.483, 5.72, 9.574], [3.365, 7.484, 7.93], [2.111, 4.739, 6.451], [1.508, 5.9, 11.048], [8.258, 4.146, 8.912], [6.875, 0.624, 7.462], [3.033, 4.495, 7.746], [9.944, 7.774, 8.015], [7.436, 9.505, 15.005], [10.475, 2.837, 11.755], [5.924, 9.937, 6.914], [8.842, 2.826, 8.16], [9.919, 9.267, 9.944], [4.935, 7.755, 5.85], [0.576, 4.932, 6.949], [10.242, 9.147, 5.821], [0.295, 6.733, 10.323], [9.205, 0.103, 9.467], [5.741, 2.666, 9.562], [5.98, 1.523, 8.454], [8.157, 7.021, 13.044], [6.696, 9.861, 13.57], [8.894, 4.353, 10.399], [8.15, 5.757, 15.246], [1.67, 0.915, 8.677], [10.326, 1.927, 6.191], [8.086, 10.448, 8.307], [2.071, 4.779, 10.043], [1.178, 5.132, 12.421], [5.505, 6.871, 15.72], [1.237, 1.282, 19.923], [1.428, 4.754, 23.648], [4.604, 10.329, 18.5], [8.434, 6.199, 22.118], [6.028, 3.945, 16.076], [8.469, 6.677, 19.995], [10.258, 7.4, 19.462], [6.19, 1.165, 17.757], [8.189, 3.35, 18.586], [6.677, 2.363, 21.642], [3.361, 7.537, 19.519], [1.422, 2.31, 23.586], [2.747, 9.398, 18.981], [3.177, 3.606, 23.225], [3.719, 5.392, 14.242], [6.678, 3.613, 23.229], [4.037, 1.772, 15.161], [4.932, 10.004, 23.645], [3.868, 5.686, 16.298], [10.175, 7.606, 21.627], [6.602, 7.217, 19.353], [10.392, 9.069, 18.419], [5.143, 8.669, 19.472], [10.028, 2.372, 19.398], [4.705, 2.536, 16.797], [6.682, 10.333, 21.832], [8.434, 10.011, 23.643], [7.757, 4.572, 16.92], [3.182, 5.077, 21.833], [1.77, 5.828, 15.847], [6.576, 2.334, 19.482], [10.178, 10.332, 21.821], [4.81, 9.538, 16.594], [3.176, 2.356, 21.637], [3.249, 1.267, 17.888], [4.932, 0.947, 22.123], [10.182, 8.86, 23.211], [1.429, 0.944, 22.11], [10.17, 2.36, 21.631], [3.258, 6.925, 17.665], [9.837, 4.066, 16.469], [2.818, 8.075, 13.936], [8.43, 2.318, 23.594], [4.932, 6.195, 22.122], [3.216, 3.947, 17.014], [3.183, 8.858, 23.215], [6.692, 7.611, 21.636], [3.185, 7.604, 21.632], [3.184, 10.329, 21.824], [4.926, 4.756, 23.653], [2.599, 6.938, 11.666], [7.129, 8.513, 17.708], [1.431, 7.563, 23.58], [1.517, 6.624, 19.996], [4.126, 8.227, 12.168], [1.4, 0.15, 18.042], [8.441, 7.567, 23.593], [6.681, 5.083, 21.839], [8.389, 1.107, 19.939], [8.429, 0.951, 22.116], [1.431, 6.19, 22.114], [1.948, 6.353, 13.825], [4.924, 2.313, 23.599], [0.839, 3.858, 18.808], [4.937, 7.564, 23.591], [8.431, 4.761, 23.65], [10.18, 5.077, 21.829], [4.911, 6.244, 20.019], [6.687, 8.861, 23.221], [10.177, 3.607, 23.221], [1.432, 10.004, 23.636], [5.907, 7.057, 11.968], [0.712, 4.793, 17.203], [10.201, 1.265, 17.774], [5.065, 1.0, 20.07], [6.109, 5.514, 13.881], [5.613, 3.503, 13.04], [3.368, 10.134, 14.834], [6.187, 8.507, 16.086], [6.842, 5.846, 17.993], [2.971, 3.074, 19.465], [8.37, 10.463, 17.818], [1.582, 9.928, 16.246], [10.364, 6.342, 17.763], [9.299, 4.82, 13.092], [3.487, 3.214, 13.584], [5.143, 3.419, 18.8], [0.68, 7.94, 16.295], [5.296, 9.063, 13.788]]}, "structure_after_r2SCAN": {"cell_angstrom": [10.5, 10.5, 29.0], "elements": "Si O Si O O O O O O Si O O O O Si Si O Si O Si O O O O Si O Si Si O O Si O O Si Si Si O O O Si O Si O O O Si Si Si Si O O O O O O O O O O O Si Si O O Si O O Si O O O O O O O Hf Hf O O Hf O O O Hf O O Hf O Hf O O Hf O Hf O O Hf Hf O O Hf O O Hf O O O O Hf Hf Hf O O O O O Hf O Hf O O O O O O O O Hf Hf O O O Hf Hf Hf O O O O O O Hf Hf O O Ti O O Ca O Ca Ti O Ca Ca O O O Ca O Ca O", "tags": "000101000011010100011110011110011111011001010010000110010001110111100011112121111121212121212111112212112121222211122122222112111221221212221222111111111111111111", "positions_angstrom": [[9.522, 5.212, 6.569], [1.116, 10.161, 7.78], [8.882, 2.516, 6.562], [3.451, 10.15, 12.159], [2.77, 6.05, 5.737], [6.509, 1.104, 13.359], [8.828, 3.955, 5.786], [6.67, 3.954, 9.135], [2.35, 8.626, 5.855], [1.227, 9.735, 6.19], [10.595, 7.11, 14.301], [7.976, 3.021, 12.496], [7.623, 1.512, 6.295], [4.437, 8.313, 10.188], [9.323, 7.994, 6.509], [3.459, 4.534, 9.273], [2.025, 3.406, 5.474], [4.542, 7.228, 9.02], [2.175, 1.933, 7.525], [2.58, 0.781, 11.468], [8.866, 0.963, 10.846], [0.169, 1.276, 9.416], [0.953, 0.462, 11.791], [5.944, 7.46, 8.201], [6.15, 8.318, 6.821], [2.843, 2.247, 11.897], [9.199, 6.42, 13.915], [9.695, 7.731, 9.645], [2.695, 0.601, 9.82], [8.635, 5.38, 7.937], [1.447, 2.0, 6.068], [8.21, 7.491, 10.31], [6.143, 2.0, 10.94], [7.445, 7.844, 11.741], [9.145, 3.92, 11.914], [10.392, 1.471, 11.179], [1.71, 0.561, 5.347], [4.21, 3.153, 9.576], [7.286, 9.458, 11.996], [3.375, 7.465, 6.305], [9.518, 6.581, 5.727], [6.463, 2.453, 12.468], [7.717, 8.217, 6.401], [4.5, 5.721, 9.569], [3.365, 7.484, 7.93], [2.111, 4.739, 6.451], [1.532, 5.964, 11.063], [8.258, 4.146, 8.912], [6.875, 0.624, 7.462], [3.033, 4.495, 7.746], [9.944, 7.774, 8.015], [7.556, 9.642, 14.829], [10.434, 2.919, 11.801], [5.924, 9.937, 6.914], [8.842, 2.826, 8.16], [9.935, 9.319, 9.934], [4.935, 7.755, 5.85], [0.576, 4.932, 6.949], [10.242, 9.147, 5.821], [0.3, 6.783, 10.344], [9.194, 0.147, 9.482], [5.74, 2.675, 9.555], [5.98, 1.523, 8.454], [8.425, 7.438, 12.942], [6.738, 10.014, 13.457], [8.918, 4.386, 10.367], [8.222, 6.061, 15.14], [1.67, 0.915, 8.677], [10.326, 1.927, 6.191], [8.086, 10.448, 8.307], [2.088, 4.847, 10.046], [1.258, 5.177, 12.44], [5.61, 7.092, 15.672], [1.427, 1.61, 19.839], [1.594, 5.095, 23.561], [4.798, 10.641, 18.415], [8.6, 6.54, 22.031], [6.424, 4.018, 15.904], [8.624, 6.987, 19.907], [10.411, 7.707, 19.385], [6.409, 1.425, 17.682], [8.402, 3.674, 18.547], [6.843, 2.704, 21.555], [3.505, 7.865, 19.433], [1.588, 2.651, 23.498], [2.944, 9.746, 18.94], [3.343, 3.947, 23.137], [3.814, 5.582, 14.204], [6.844, 3.954, 23.141], [4.157, 2.04, 15.108], [5.098, 10.345, 23.558], [3.926, 6.061, 16.242], [10.341, 7.947, 21.54], [6.759, 7.476, 19.25], [10.613, 9.368, 18.354], [5.319, 8.944, 19.313], [10.214, 2.68, 19.326], [4.966, 2.807, 16.686], [6.848, 10.674, 21.744], [8.6, 10.352, 23.555], [7.953, 4.843, 16.846], [3.348, 5.418, 21.746], [1.853, 5.985, 15.8], [6.786, 2.615, 19.404], [10.344, 10.673, 21.734], [5.029, 9.801, 16.504], [3.342, 2.697, 21.55], [3.452, 1.585, 17.794], [5.098, 1.288, 22.035], [10.347, 9.201, 23.124], [1.595, 1.285, 22.023], [10.336, 2.701, 21.544], [3.195, 7.336, 17.539], [9.952, 4.314, 16.33], [2.9, 8.209, 13.978], [8.596, 2.659, 23.507], [5.098, 6.536, 22.034], [3.594, 4.288, 16.946], [3.349, 9.199, 23.128], [6.858, 7.952, 21.549], [3.351, 7.945, 21.545], [3.349, 10.67, 21.737], [5.092, 5.097, 23.566], [2.595, 7.046, 11.672], [7.349, 8.761, 17.605], [1.597, 7.904, 23.493], [1.666, 6.942, 19.904], [4.187, 8.302, 12.191], [1.605, 0.477, 17.979], [8.607, 7.908, 23.506], [6.846, 5.424, 21.752], [8.584, 1.401, 19.852], [8.595, 1.292, 22.029], [1.596, 6.531, 22.027], [2.012, 6.493, 13.788], [5.09, 2.654, 23.511], [1.028, 4.155, 18.695], [5.102, 7.905, 23.504], [8.597, 5.102, 23.562], [10.346, 5.418, 21.741], [5.034, 6.552, 19.903], [6.852, 9.202, 23.134], [10.343, 3.948, 23.133], [1.598, 10.345, 23.548], [6.018, 7.126, 12.035], [0.757, 5.101, 17.137], [10.386, 1.566, 17.706], [5.243, 1.307, 19.981], [6.185, 5.544, 13.9], [5.52, 3.634, 12.932], [3.54, 10.378, 14.782], [6.374, 8.717, 16.024], [6.959, 6.103, 17.892], [3.202, 3.377, 19.366], [8.587, 10.73, 17.761], [1.782, 10.241, 16.184], [10.415, 6.638, 17.672], [9.293, 5.102, 12.956], [3.409, 3.408, 13.562], [5.385, 3.696, 18.688], [0.996, 8.216, 16.266], [5.346, 9.226, 13.708]]}, "run_times": ["melt and quench of 2 cells with the learned potential PET-MAD, 64 runs (162 atoms): 3,599 to 6,695 s each on 4 vCPUs (AMD EPYC, Intel Xeon).", "r²SCAN relaxation, 128 runs (162 atoms): 122 to 796 s each on 16 vCPUs (AMD EPYC, Intel Xeon).", "HSE06 single point, 4 runs (162 atoms): 448 to 781 s each on 16 vCPUs (AMD EPYC, Intel Xeon)."]}